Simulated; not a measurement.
{"formula": "SrTiF6", "space_group": "Fm-3m", "property": "band gap under pressure", "method": {"name": "r²SCAN, from cells of slightly less and more volume with the shape and atoms relaxed, at 0 K", "program": "dft", "known_error": "In our tests of r²SCAN on nine mostly stiff crystals without moments, the gap's dE/d ln V was on average 1.0 eV from the measured one and its dE/dP 7 meV per GPa, though a soft crystal's error per GPa can be many times that."}, "notes": ["The remaining notes are on the crystal's structure and ground state.", "The gap of a halide in r²SCAN is typically 25 to 35% too narrow, by our tests."], "structure": {"cell": {"a": 8.571}, "sites": [["Sr", "4a", 0, 0, 0], ["Ti", "4b", 0.5, 0.5, 0.5], ["F", "24e", 0.2817, 0, 0]], "relaxed_in": "r²SCAN", "starting_structure": "a calculated one, made by putting other elements into a structure from the Materials Project or the Crystallography Open Database and relaxing it with the learned potential PET-OMat"}, "values": {"gap_slope_with_pressure_meV_per_GPa": 43.6, "gap_slope_with_log_volume_eV": -2.33, "least_direct_gap_slope_with_log_volume_eV": -2.33, "hydrostatic_bulk_modulus_GPa": 53.5}, "ground_state": {"method": "r²SCAN", "program": "dft", "energy_above_hull_meV_per_atom": 14, "band_gap_eV": 5.49, "magnetic_order": "none"}, "notes_on_the_results": {"notes": ["With 2% less and more volume (steps of 0.02 in ln V), and the shape and atoms relaxed, the pressure changes by +1.13 and −1.01 GPa, which is a bulk modulus of 53.5 GPa.", "The r²SCAN gap changes by +48 meV when squeezed and by −46 meV when stretched, so dE/d ln V is −2.33 eV and dE/dP is 43.6 meV per GPa.", "The gap stays direct, so the least direct gap has nearly the same slope.", "The remaining notes are on the crystal's structure and ground state.", "The crystal lies 14 meV per atom above another structure of this formula, one built by analogy with a form of BaTiF₆, in space group R-3m."]}, "run_times": {"this_property": ["r²SCAN relaxation in a fixed cell, 3 runs (8 atoms, 6×6×6 k-mesh): from 8 s (1 step) to 11 s (3 steps) on 4 vCPUs (AMD EPYC), summing to 27 s.", "r²SCAN single point with band energies, 3 runs (8 atoms, 4×4×4 k-mesh, bands at 22 k-points): 6 to 7 s each on 4 vCPUs (AMD EPYC), summing to 19 s.", "Together these used 3.1 vCPU-minutes."]}}